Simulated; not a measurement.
{"material": "amorphous Ge₃₅Sb₂₅Te₄₀", "family": "selector and phase-change alloys", "design": {"base": "Ge", "second": "Sb", "second_percent": 25, "third": "Te", "third_percent": 40, "fourth": null, "fourth_percent": 0}, "nominal_atomic_percent": {"Ge": 35.0, "Sb": 25.0, "Te": 40.0}, "method": "One cell of this glass, which learned potentials quenched from the melt and DFT then relaxed. One cell's values scatter about the glass's. The melts were cooled under a load, which was chosen to bring six trial glasses near their measured densities. So fast a quench leaves more disorder than a real glass has, and the composition may really crystallise or unmix. The cells were relaxed in r²SCAN+rVV10 at one k-point, without spin, first by VASP and then more tightly by our DFT code, which moved this cell's atoms by up to 0.84 Å. The density, the neighbours, the spectrum and HSE06's levels are our DFT code's, of the cells as it left them. The moduli, the formation energy and any dielectric constant are VASP's, of the cells as VASP had left them. A cell counts as relaxed if no force is over 0.15 eV/Å. A learned potential proposes how the ions follow a strain or a field, and directions in which it slides are pinned. That can leave one cell's modulus a fifth too high. The moduli are Voigt's averages, an upper bound. Neighbours are counted within 0.4 Å of the sum of their covalent radii but not across four-membered rings, and their means are over the atoms. The mean bond length averages each kind of bond's median. The formation energy is from the elements' crystals and molecules, whose runs had their own cutoff and k-meshes, with no correction. The electrons' responses are plain r²SCAN's. The spectrum is our DFT code's, of independent electrons on a 2×2×2 mesh, with the empty bands raised by HSE06's shift. Tauc's line is fitted where α is 100,000 to 400,000 per cm. The index is at 1550 nm, from that spectrum alone. The index leaves out the defects' absorption, below the Tauc gap or under 0.25 eV in r²SCAN. A nearly gapless cell's index can be a fifth from the others'. In plain r²SCAN this cell's gap is 0.42 eV at Γ, but 0.10 eV on the spectrum's mesh, so a gap at Γ overstates its band gap.", "check_against_measurements": {"summary": "Against measurements on chalcogenide films and glasses, this method's mean error, and its root-mean-square error in a change, were: density 3% low and 4% (32 cases, and 1 with no value); Young's modulus 14% low and 20% (32 cases); index 7% high and 11% (18 cases); dielectric constant κ 4% high and 24% (8 cases, and 2 with no value); Tauc gap 22% low and 29% (27 cases). Over amorphous materials of all sorts, they were 1% high and 2% for 50 bond lengths, and 1% high and 13% for 53 coordination numbers. Between like materials the Tauc gap did no better than predicting no change. There were too few cases to judge dielectric constant κ. No formation energy or thermal conductivity was compared. The check didn't have our DFT code's relaxation, spectra and levels, so the errors with those are untested.", "properties": {"density": {"bar": "met", "least_change_taken_as_resolved": "10%"}, "Young's modulus": {"bar": "missed, with an error in a change of 20%, against a bar of 13% and 44% for predicting no change", "least_change_taken_as_resolved": "22%"}, "refractive index": {"bar": "missed, with an error in a change of 11%, against a bar of 3.5% and 22% for predicting no change", "least_change_taken_as_resolved": "13%"}, "mean bond length": {"bar": "missed, with an error in a change of 2.7% among films, against a bar of 2% and 22% for predicting no change", "least_change_taken_as_resolved": "4%"}, "mean coordination number": {"bar": "missed, with an error in a change of 13% (15% among films), against a bar of 10% and 69% for predicting no change", "least_change_taken_as_resolved": "17%"}}, "failed": {"Tauc gap, between like materials": "an error in a change of 29%, against a bar of 9% and 24% for predicting no change"}}, "atoms_in_the_cell": {"Ge": 34, "Sb": 24, "Te": 39}, "density_g_per_cm3": 5.672, "youngs_modulus_gpa": null, "mean_coordination": 3.031, "mean_bond_length_angstrom": 2.739, "formation_energy_ev_per_atom": 0.1, "refractive_index": 5.138, "bulk_modulus_gpa": null, "shear_modulus_gpa": null, "hse06_gap_between_levels_at_gamma_ev": 0.58, "failures": ["It gave no response to a field. As VASP had left it, its gap in r²SCAN is under 0.25 eV, which is too narrow for a finite field."], "structure_from_the_learned_potential": {"cubic_cell_side_angstrom": 14.484, "positions_angstrom": {"Ge": [[9.815, 7.464, 6.597], [3.973, 13.8, 4.003], [6.538, 12.468, 11.132], [10.723, 11.47, 14.127], [12.665, 6.092, 11.821], [4.699, 10.708, 7.068], [11.542, 7.577, 10.154], [13.912, 10.627, 11.729], [13.884, 1.405, 7.437], [12.433, 10.618, 4.07], [14.04, 12.097, 5.248], [1.983, 13.469, 10.75], [0.161, 13.835, 3.678], [7.224, 10.513, 7.573], [0.779, 1.098, 5.289], [8.648, 5.621, 11.81], [2.067, 7.912, 12.652], [7.536, 9.17, 0.855], [4.552, 7.411, 12.975], [10.163, 5.993, 4.512], [8.895, 13.294, 14.264], [8.565, 3.031, 5.779], [12.871, 14.115, 1.969], [12.549, 12.56, 12.725], [5.417, 6.498, 2.284], [13.972, 8.691, 4.151], [6.388, 5.603, 12.966], [6.665, 10.597, 12.735], [0.571, 7.718, 0.345], [9.161, 7.795, 10.658], [2.964, 6.866, 4.754], [3.668, 3.306, 3.443], [3.328, 10.506, 9.71], [14.283, 5.56, 13.641]], "Sb": [[8.526, 11.491, 5.391], [6.392, 2.732, 9.164], [4.567, 2.417, 11.397], [10.709, 5.628, 13.601], [9.162, 13.968, 6.98], [6.951, 0.959, 5.793], [14.304, 2.018, 11.684], [1.664, 10.699, 6.152], [2.701, 1.026, 0.955], [4.601, 11.703, 14.214], [11.044, 12.181, 2.349], [12.454, 3.301, 13.964], [8.57, 14.302, 3.63], [9.457, 10.307, 11.763], [11.052, 2.588, 6.588], [10.288, 1.812, 12.39], [11.656, 2.037, 2.163], [1.614, 4.942, 9.645], [2.183, 12.936, 2.222], [5.139, 1.254, 2.516], [7.76, 8.008, 8.349], [14.215, 8.571, 6.846], [11.177, 0.269, 4.903], [6.48, 6.367, 4.879]], "Te": [[4.648, 8.003, 6.606], [5.435, 11.682, 4.58], [9.075, 3.477, 10.21], [11.89, 10.157, 9.94], [7.699, 0.067, 12.223], [2.388, 10.612, 12.478], [1.802, 4.231, 12.508], [10.975, 10.085, 6.204], [7.871, 4.984, 7.347], [4.789, 8.731, 0.933], [3.41, 5.056, 1.5], [13.061, 4.032, 10.052], [11.832, 6.346, 7.89], [5.683, 8.816, 11.04], [8.444, 12.024, 9.352], [1.854, 9.477, 3.429], [4.4, 4.391, 5.687], [1.458, 7.706, 10.078], [7.046, 12.341, 1.4], [8.413, 4.238, 3.466], [11.924, 0.03, 10.873], [12.294, 4.473, 4.848], [4.783, 4.96, 9.902], [7.967, 8.797, 3.549], [3.054, 0.273, 6.242], [6.08, 3.131, 13.622], [4.488, 13.116, 9.576], [1.064, 6.125, 6.512], [12.939, 8.989, 13.711], [9.13, 1.233, 1.083], [1.063, 3.062, 3.579], [10.687, 7.743, 2.663], [12.965, 13.341, 7.328], [7.605, 6.229, 0.745], [3.96, 14.323, 13.206], [13.453, 6.664, 2.622], [0.914, 11.641, 8.964], [14.26, 13.806, 14.23], [1.51, 1.325, 9.31]]}}, "structure_relaxed_by_dft": {"cubic_cell_side_angstrom": 14.479, "positions_angstrom": {"Ge": [[10.173, 7.849, 6.867], [3.955, 13.782, 3.854], [6.46, 12.586, 11.102], [11.467, 10.948, 13.951], [12.613, 6.837, 12.59], [4.697, 10.518, 7.037], [11.535, 7.684, 10.474], [14.181, 10.479, 11.304], [13.842, 1.412, 7.281], [12.353, 10.504, 3.935], [14.021, 11.981, 5.071], [1.9, 13.476, 10.633], [0.108, 13.735, 3.512], [7.2, 10.371, 7.617], [0.647, 1.061, 5.079], [8.625, 5.842, 12.136], [2.053, 7.849, 12.799], [7.514, 9.708, 0.779], [4.612, 7.409, 12.933], [9.84, 6.369, 4.881], [9.035, 13.268, 14.138], [8.44, 2.734, 5.746], [12.792, 14.007, 1.815], [12.924, 12.442, 12.476], [5.191, 6.88, 2.577], [13.923, 8.561, 4.005], [6.402, 5.653, 13.275], [6.581, 10.713, 12.72], [0.974, 6.923, 1.038], [9.127, 8.019, 10.967], [3.215, 6.726, 4.994], [3.594, 3.35, 3.362], [3.506, 10.576, 9.45], [14.258, 5.316, 13.796]], "Sb": [[8.488, 11.496, 5.424], [6.553, 2.819, 9.299], [4.471, 2.531, 11.338], [10.584, 5.756, 14.032], [9.233, 13.858, 7.103], [6.905, 0.614, 6.01], [14.377, 1.987, 11.467], [1.722, 10.587, 5.824], [2.611, 1.14, 0.882], [4.469, 11.786, 14.122], [11.033, 11.951, 2.003], [12.219, 3.37, 13.827], [8.572, 14.264, 3.8], [9.577, 10.603, 12.035], [10.919, 2.488, 6.69], [10.246, 1.561, 12.254], [11.608, 1.963, 2.011], [1.376, 5.003, 9.5], [2.164, 12.987, 2.04], [5.087, 1.306, 2.368], [8.047, 7.973, 8.489], [14.316, 8.538, 6.712], [11.239, 0.314, 4.835], [7.105, 6.0, 4.85]], "Te": [[4.875, 7.868, 6.793], [5.364, 11.611, 4.496], [9.093, 3.753, 10.491], [11.709, 10.267, 9.992], [7.522, 0.198, 12.282], [2.391, 10.517, 12.431], [1.742, 4.141, 12.484], [11.044, 10.319, 6.298], [8.054, 4.853, 7.282], [4.836, 8.876, 0.746], [3.312, 5.226, 1.456], [13.09, 3.963, 9.957], [11.939, 6.473, 8.232], [5.787, 8.817, 11.032], [8.301, 12.065, 9.321], [1.702, 9.438, 3.041], [4.307, 4.283, 5.651], [1.508, 7.721, 10.154], [6.977, 12.414, 1.288], [8.021, 3.684, 3.374], [11.986, 14.262, 10.72], [11.847, 4.605, 5.036], [4.898, 4.984, 9.827], [7.83, 9.016, 3.513], [2.907, 0.198, 6.068], [5.876, 3.179, 13.692], [4.43, 13.195, 9.5], [1.078, 6.029, 6.553], [13.412, 9.08, 13.836], [9.104, 1.29, 0.897], [0.983, 3.0, 3.327], [10.339, 7.964, 2.792], [13.022, 13.318, 7.155], [7.398, 6.174, 1.121], [3.807, 14.4, 13.042], [13.304, 6.454, 2.608], [1.032, 11.59, 8.77], [14.267, 13.929, 14.116], [1.576, 1.327, 9.186]]}}, "structure_as_vasp_had_left_it": {"cubic_cell_side_angstrom": 14.499, "positions_angstrom": {"Ge": [[10.098, 7.855, 6.618], [3.941, 13.818, 3.946], [6.511, 12.539, 11.171], [11.52, 10.901, 14.033], [12.73, 6.27, 12.003], [4.695, 10.607, 7.088], [11.564, 7.67, 10.256], [14.248, 10.501, 11.34], [13.839, 1.474, 7.298], [12.367, 10.582, 4.049], [14.019, 12.086, 5.168], [1.923, 13.556, 10.705], [0.107, 13.802, 3.556], [7.215, 10.417, 7.623], [0.649, 1.129, 5.11], [8.623, 5.765, 11.957], [2.132, 7.84, 12.836], [7.56, 9.588, 0.884], [4.671, 7.401, 12.975], [9.733, 6.117, 4.706], [9.092, 13.235, 14.236], [8.449, 2.832, 5.663], [12.812, 14.028, 1.844], [12.94, 12.441, 12.538], [5.424, 6.679, 2.389], [13.907, 8.614, 4.133], [6.472, 5.624, 13.226], [6.681, 10.684, 12.826], [0.575, 7.411, 0.772], [9.177, 8.006, 10.883], [2.996, 6.727, 4.979], [3.65, 3.349, 3.334], [3.501, 10.582, 9.578], [14.271, 5.355, 13.793]], "Sb": [[8.494, 11.521, 5.428], [6.485, 2.874, 9.114], [4.539, 2.503, 11.343], [10.698, 5.729, 13.699], [9.214, 13.936, 7.057], [6.898, 0.71, 5.914], [14.356, 2.072, 11.6], [1.689, 10.67, 5.938], [2.664, 1.092, 0.923], [4.555, 11.779, 14.218], [11.064, 11.956, 2.049], [12.246, 3.304, 13.921], [8.575, 14.28, 3.727], [9.648, 10.575, 12.046], [10.924, 2.525, 6.64], [10.234, 1.579, 12.289], [11.568, 1.935, 2.082], [1.529, 5.023, 9.551], [2.176, 12.969, 2.12], [5.132, 1.264, 2.446], [8.088, 8.019, 8.414], [14.297, 8.578, 6.857], [11.196, 0.294, 4.849], [6.616, 6.163, 5.003]], "Te": [[4.695, 7.902, 6.797], [5.387, 11.671, 4.561], [9.075, 3.645, 10.347], [11.799, 10.278, 9.977], [7.581, 0.133, 12.352], [2.438, 10.509, 12.516], [1.793, 4.099, 12.625], [11.043, 10.371, 6.379], [8.061, 4.908, 7.275], [4.853, 8.824, 0.829], [3.4, 5.209, 1.484], [13.116, 4.143, 10.07], [11.883, 6.471, 7.995], [5.855, 8.828, 11.104], [8.324, 12.069, 9.351], [1.697, 9.462, 3.214], [4.292, 4.318, 5.678], [1.599, 7.742, 10.201], [7.029, 12.363, 1.345], [8.015, 3.929, 3.345], [11.937, 14.295, 10.795], [11.945, 4.555, 4.964], [4.854, 5.019, 9.878], [7.822, 8.909, 3.644], [2.896, 0.273, 6.142], [6.02, 3.128, 13.661], [4.467, 13.211, 9.577], [0.983, 6.008, 6.662], [13.334, 8.904, 13.657], [9.048, 1.254, 1.006], [1.031, 3.128, 3.427], [10.413, 7.889, 2.791], [13.025, 13.415, 7.262], [7.66, 6.264, 0.943], [3.888, 14.396, 13.123], [13.209, 6.584, 2.63], [1.058, 11.644, 8.879], [14.3, 13.95, 14.159], [1.54, 1.403, 9.274]]}}, "notes_on_the_results": {"why_null": "Values of youngs_modulus_gpa, bulk_modulus_gpa and shear_modulus_gpa that aren't known to be sound are left out."}, "run_times": ["melt and quench on a learned NEP in LAMMPS, and an anneal on PET-MAD-S 1.6, 6 runs (97 to 103 atoms): 795 to 1,189 s each on 4 vCPUs (AMD EPYC).", "r²SCAN+rVV10 relaxation in our DFT code, 6 runs (97 to 103 atoms): 86 to 192 s each on 8 vCPUs (AMD EPYC).", "r²SCAN optical spectrum and HSE06 levels in our DFT code, 6 runs (97 to 103 atoms): 119 to 184 s each on 16 vCPUs (AMD EPYC, Intel Xeon)."]}